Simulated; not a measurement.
{"formula": "MgCdZn2Se4", "space_group": "I-42m", "property": "point defect", "of": {"defect": "Se vacancy"}, "method": {"name": "r²SCAN+rVV10 supercell at one k-point, searched from several starting structures in PBEsol, corrected for its size, and set against HSE06's band edges", "program": "VASP 6.6.1, with our DFT code for the band edges and the permittivity, and pydefect 0.10.1 for the correction", "known_error": "Seven anion vacancies' levels were 0.6 eV from measured ones on average; formation energies were 0.5 eV off for Schottky and Frenkel pairs, nearly all in halides, and a like calculation of neutral oxygen vacancies was 0.8 eV off."}, "notes": ["Charges from +2 to −2 were calculated, in a supercell of 48 atoms whose images lie 10.9 Å apart. There, at one mean-value k-point, away from Γ, VASP relaxed 13 defect structures with PBEsol, and then, with r²SCAN+rVV10, the best at each charge that the defect held. A relaxation stops, often at its first step in the second functional, once it is predicted to gain under 4 meV more in the first or 8 meV in the second, and that gain is counted. One that runs out of steps may have up to 50 meV left. The size correction (after Kumagai and Oba) uses a static permittivity of 8.7 to 8.8 by axis.", "The remaining notes are on the crystal's structure and ground state.", "The gap in r²SCAN+rVV10 is typically 20 to 30% too narrow, by our tests."], "caution": "Some of these results are doubtful; see the notes after them.", "values": {"host_band_gap_eV": 2.43, "stable_charges": [2, 0], "transition_levels": [{"charges": "+2/0", "above_valence_band_eV": 1.15, "below_conduction_band_eV": 1.28}], "formation_energy_with_fermi_level_at_valence_band_top_eV": {"+2": -0.33, "+1": 1.03, "0": 1.97, "-1": 4.67, "-2": 7.16}, "formation_energy_with_fermi_level_in_mid_gap_eV": 1.97, "growth_for_these_energies": {"favours_the_defect": "most", "chemical_potentials_from_elements_at_0_K_eV": {"Se": -1.45}, "in_equilibrium_with": ["the phases into which the crystal would decompose, in its place", "elemental Cd", "solid CdSe from the Materials Project"]}, "opposite_growth": {"chemical_potentials_from_elements_at_0_K_eV": {"Se": -0.07}, "in_equilibrium_with": ["the phases into which the crystal would decompose, in its place", "solid MgSe from the Materials Project", "solid MgSe₂ from the Materials Project"], "adds_to_formation_energy_eV": 1.39}, "capture_of_a_carrier": {"charge_before": 1, "captures": "hole", "zero_phonon_line_eV": 1.36, "relaxation_energy_eV": 1.27, "mean_phonon_energy_meV": 14, "huang_rhys_factor": 93.5, "classical_barrier_to_nonradiative_capture_eV": 0.0, "emission_peak_if_radiative_eV": null, "emission_width_at_300_K_eV": null}}, "structure": {"cell": {"a": 5.795, "c": 11.774}, "sites": [["Mg", "2a", 0, 0, 0], ["Cd", "2b", 0, 0, 0.5], ["Zn", "4d", 0, 0.5, 0.25], ["Se", "8i", 0.2438, 0.2438, 0.1343]], "relaxed_in": "r²SCAN+rVV10", "starting_structure": "a calculated one from the Alexandria database"}, "ground_state": {"method": "r²SCAN+rVV10", "program": "our DFT code", "energy_above_hull_meV_per_atom": 22, "magnetic_order": "none"}, "notes_on_the_results": {"notes": ["Aligned by the mean electrostatic potential, HSE06's valence-band top lies 0.32 eV below r²SCAN+rVV10's, and its conduction-band bottom 0.21 eV above r²SCAN+rVV10's, whose gap is 1.90 eV with the supercell's settings. Unless it is said below, a deep level stays put while those edges move, so its depth changes by that edge's shift.", "The level (+2/0) takes more than one electron at once (negative U), and there the charge +1 lies 0.21 eV higher. No negative state was found to be stable in the gap (though the crossing (0/−1) lies only 0.27 eV inside the conduction band).", "At a charge of +2, its 2 nearest Zn (at first 2.46 Å away) move about 0.65 Å outwards, its nearest Mg (at first 2.55 Å away) moves about 0.5 Å outwards, and its nearest Cd (at first 2.63 Å away) moves about 0.55 Å outwards. At a charge of 0, one Cd atom nearby moves 1.0 Å towards the site, and then has 3 Se at 2.79 to 2.94 Å, 1 Zn at 2.85 Å and 1 Mg at 3.09 Å.", "At a charge of −2 it or the atoms near it can rearrange, but the best such structure that was found misses being stable by 0.33 eV where it comes nearest: one Zn atom nearby moves 1.0 Å, and then has 1 Zn at 2.42 Å and 2 Se at 2.55 to 2.58 Å, while one other Zn atom moves 0.8 Å.", "These energies put the crystal 22 meV per atom above its competing phases of other formulas, which is within the functional's error, so it is taken as level with them, which narrows the chemical potentials' range or fixes them.", "At a charge of +1 the defect can capture a hole from the valence-band top, which frees 1.36 eV. The atoms then move, by 11.6 amu^½ Å in mass-weighted distance, and give 1.27 eV to phonons, so the emission peaks at 0.09 eV. Of that relaxation, 0.15 eV is the correction for the cell's size, mostly for the ions' polarisation beyond it. The motion and its forces are only those within the cell. By the forces that set off that motion, the phonons' mean energy is 14 meV, and so the Huang–Rhys factor is 93. That makes the band 0.31 eV wide at half its height in the cold, and 0.61 eV at 300 K. The two states' parabolas cross 0.00 eV up, which is the classical barrier to capture without light. Any error in HSE06's gap passes into these energies. This capture is at the level (+2/+1), 1.36 eV above the valence-band top and 1.07 eV below the conduction-band bottom. That isn't among the levels above, since the state at a charge of +1 misses being stable by 0.21 eV where it comes nearest. In that state, with one unpaired electron and 35% of the atoms' spin on one Cd, its 2 nearest Zn (at first 2.46 Å away) move about 0.55 Å outwards, its nearest Mg (at first 2.55 Å away) moves about 0.15 Å inwards, and its nearest Cd (at first 2.63 Å away) moves about 0.4 Å inwards. Stiff modes rule the phonons' mean energy, so the Huang–Rhys factor is a lower bound. By these energies so much of what the capture frees goes to phonons that it would hardly give light, so its peak and width are only for information. In our tests in GaN, this method's emission peaks were 0.15 to 0.9 eV too low.", "With the Fermi level less than 0.16 eV above the valence-band top its energy is below zero, so it would form until it had pushed the Fermi level back.", "Only the nearest neighbours are listed, so longer bonds may be left out. HSE06 often makes so wide a gap too narrow, by a few tenths of an eV or, in the widest, by over 2 eV, so levels may lie further from one edge or both than is given, and one just inside the true gap may be missed. The edges' error also passes into the formation energies of charged states, and of those with a shallow or localised carrier."]}, "run_times": {"this_property": ["Our DFT code, r²SCAN single point, 2 runs (8 atoms): 9 s (75 k-points) and 13 s (200 k-points) on 4 vCPUs (AMD EPYC).", "Our DFT code, r²SCAN single point with band energies, 2 runs (8 atoms, 75 k-points): 9 s (bands at 3 k-points) and 21 s (bands at 49 k-points) on 4 vCPUs (AMD EPYC).", "Our DFT code, HSE06 single point with band energies (8 atoms, 75 k-points, bands at 1 k-point): 51 s on 16 vCPUs (AMD EPYC).", "Our DFT code, r²SCAN single point with band energies (8 atoms, 5×5×5 k-mesh, bands at 4 k-points): 11 s on 4 vCPUs (AMD EPYC).", "Our DFT code, r²SCAN DFPT Γ-point phonons, permittivity and Born charges with their ground state (8 atoms, 75 k-points, 6×6×6 k-mesh for the density and further k-points of its own for the field's response): 40 s on 16 vCPUs (AMD EPYC).", "pydefect, finite-size charge corrections, 16 runs: 2 to 3 s each on 4 vCPUs (AMD EPYC), summing to 36 s.", "Its runs, timed or not, include those on the perfect crystal, and any on an element, but not those behind its hull of competing phases."]}}